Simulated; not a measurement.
{"formula": "InNb3O9", "space_group": "P2_1", "property": "piezoelectric response", "method": {"name": "r²SCAN, from the Berry phases and stresses of strained cells, the Born charges and the vibrations at Γ, at 0 K", "program": "dft", "known_error": "In our tests of r²SCAN on three crystals like wurtzite, d₃₃ was 2 to 20% from the measured one, and a soft crystal's coefficients, or those whose electrons' and atoms' parts largely cancel, can be much further off."}, "notes": ["The coefficients are the independent ones of one domain, in Voigt's notation, with x along a and y in the plane of a and b. e is for a held strain, and d for a free crystal. Both change sign in the inverted crystal.", "The remaining notes are on the crystal's structure and ground state.", "In a wide-gap oxide of Ti, V, Nb, Ta, Mo or W, the gap in r²SCAN is typically 0 to 15% below the measured edge of absorption, by our tests."], "caution": "Some of these results are doubtful; see the notes after them.", "values": {"largest_longitudinal_e_C_per_m2": 4.41, "largest_longitudinal_d_pC_per_N": null, "largest_shear_d_pC_per_N": null, "size_of_hydrostatic_d_pC_per_N": 24.0, "largest_longitudinal_g_mV_m_per_N": 67.6, "largest_thickness_coupling_k2_percent": 19.5, "largest_shear_thickness_coupling_k2_percent": 8.3, "largest_clamped_film_e31f_C_per_m2": 1.34, "largest_harvesting_figure_GPa": 4.9, "e_C_per_m2": {"e14": 0.3, "e16": -0.08, "e21": 1.68, "e22": 4.41, "e23": 0.39, "e25": 0.08, "e34": 0.87, "e36": -0.69}, "d_pC_per_N": null, "elastic_constants_GPa": {"C11": 213, "C12": 47.3, "C13": 57.8, "C22": 197, "C23": 21.1, "C33": 174, "C44": 25.0, "C55": 99.5, "C66": 14.8, "C15": -13.2, "C25": -4.7, "C35": -35.4, "C46": 10.5}}, "structure": {"cell": {"a": 5.095, "b": 7.496, "c": 8.265, "beta": 91.67}, "sites": [["In", "2a", 0.0255, 0, 0.4447], ["Nb", "2a", 0.0096, 0.1989, 0], ["Nb", "2a", 0.4703, 0.7595, 0.6941], ["Nb", "2a", 0.482, 0.243, 0.7011], ["O", "2a", 0.1183, 0.9743, 0.9759], ["O", "2a", 0.1535, 0.6569, 0.7815], ["O", "2a", 0.1513, 0.2956, 0.7919], ["O", "2a", 0.248, 0.2903, 0.4734], ["O", "2a", 0.2661, 0.6808, 0.4715], ["O", "2a", 0.3224, 0.2919, 0.1246], ["O", "2a", 0.3306, 0.6679, 0.1184], ["O", "2a", 0.3201, 0.988, 0.6512], ["O", "2a", 0.3877, 0.9856, 0.3156]], "relaxed_in": "r²SCAN", "starting_structure": "a calculated one from the Alexandria database"}, "ground_state": {"method": "r²SCAN", "program": "dft", "energy_above_hull_meV_per_atom": 58, "magnetic_order": "none"}, "notes_on_the_results": {"notes": ["Strain coefficients, for a free crystal, as calculated but too unsure to count: d₁₄ = 20.2, d₁₆ = −19.5, d₂₁ = 3.5, d₂₂ = 21.7, d₂₃ = −1.2, d₂₅ = 1.9, d₃₄ = 76.8 and d₃₆ = −101 pC/N.", "The longitudinal e is largest in size along b, at +4.41 C/m². Of that, −0.08 comes from the electrons with the atoms held, and +4.49 from the atoms' shifts, to which the vibration at 57 cm⁻¹ (47% In, 38% Nb and 16% O, by kinetic energy) gives +2.30.", "A plate's most nearly longitudinal thickness vibration has a coupling k² of up to 19.5%, with the plate's normal along b. Along it, the static permittivity with the cell held is 46.1, and the stiffness against stretching is 197 GPa. A shear thickness vibration's k² is up to 8.3%, with the normal along (x, y, z) = (−0.47, 0.60, 0.64). Its motion is along (x, y, z) = (0.10, 0.96, −0.25), with an e of 1.83 C/m² in size and a stiffness at zero field of 74.6 GPa. The static permittivity along that normal is 55.5.", "In a film that its substrate holds in the plane, the transverse coefficient e₃₁,f, which is the charge on its faces for a stretch in the plane, is up to 1.34 C/m² in size, with the film's normal along (x, y, z) = (0.70, 0.39, 0.60). With that normal, e₃₁,f is +1.34 C/m² for a stretch along (x, y, z) = (−0.61, 0.76, 0.22), against −0.43 for one across that. Of the +1.34, +0.07 comes from the electrons with the atoms held, and +1.27 from the atoms' shifts, to which the vibration at 84 cm⁻¹ (51% Nb, 37% In and 12% O, by kinetic energy) gives +1.70. The harvesting figure e₃₁,f²/ε is up to 4.9 GPa, with the normal along (x, y, z) = (0.79, 0.33, 0.51), where e₃₁,f is 1.31 C/m² in size and the film's relative permittivity is 39.5.", "The strain coefficients d are too unsure to count one by one, since together they would change by more than a quarter with C₁₁, C₂₂, … C₆₆ each 1 GPa stiffer and the vibrations stiffer by their likely error. Most of that change comes from the vibrations, the lowest of which is at 57 cm⁻¹. So stiffened, the largest longitudinal d would be 28.1 pC/N and the largest shear coefficient would be 80.9 pC/N. A plate's largest voltage coefficient g is less sensitive, and is 67.6 mV m/N in size, with the field along (x, y, z) = (−0.30, 0.71, 0.63). The hydrostatic coefficient, which is the polarisation that an equal pressure on all sides gives, is less sensitive, and is 24.0 pC/N in size. The least principal strain coefficient for a field along the polar axis is too unsure to count as a result, since a small error in the forces would change it by more than a quarter.", "Those oversensitive figures came out as follows: the largest longitudinal d 39.8 pC/N, the largest shear coefficient 123.2 pC/N and the least principal strain coefficient −1.4 pC/N."]}, "run_times": {"this_property": ["r²SCAN DFPT Γ-point phonons, permittivity and Born charges with their ground state (26 atoms, 36 k-points, further k-points of its own for the field's response): 7 s on one H100 GPU.", "r²SCAN single point with Berry-phase polarisation, 7 runs (26 atoms, 60 k-points): 71 s to 3.0 min each on 4 vCPUs, summing to 13 min.", "r²SCAN single point with Berry-phase polarisation, 2 runs (26 atoms, 60 k-points): 44 to 58 s each on 16 vCPUs (AMD EPYC).", "Together these used 81 vCPU-minutes and 7 s of an H100."]}}